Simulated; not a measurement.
{"material": "amorphous In₇₆Zn₂₄ oxide", "nominal_atomic_percent": {"In": 31.93, "O": 57.98, "Zn": 10.08}, "how_its_cells_were_made": "The learned potential PET-MAD-S 1.6 cooled 6 melts of about 100 atoms (starting temperature 3200 to 3700 K) at 70 to 80 K/ps, with its pressure corrected to DFT's, to 45% of their starting temperature, and then to 300 K in a few ps. VASP, in r²SCAN+rVV10 without spin, then relaxed each glass's atoms and volume at 0 K. Springs kept the hot anions from pairing. So fast a quench leaves more disorder than a real glass has, and the composition may really crystallise or unmix.", "cell": "Number 1 of 6. One cell's values scatter about the glass's.", "atoms_in_the_cell": {"In": 32, "O": 58, "Zn": 10}, "structure": {"method": "A learned potential's quench, last relaxed in r²SCAN+rVV10 by our DFT code.", "cubic_cell_side_angstrom": 11.002, "positions_angstrom": {"In": [[10.19, 6.45, 1.0], [3.21, 10.0, 8.73], [9.55, 1.69, 7.52], [10.03, 8.56, 3.43], [2.63, 7.18, 10.11], [10.64, 7.06, 8.93], [1.31, 1.37, 6.53], [4.01, 1.99, 0.55], [8.5, 7.29, 6.47], [4.03, 9.85, 1.54], [2.3, 7.4, 2.83], [4.8, 6.0, 1.3], [5.55, 8.27, 4.15], [7.87, 5.8, 3.33], [7.73, 9.18, 1.25], [9.53, 0.59, 4.11], [1.72, 1.18, 2.87], [6.27, 0.66, 3.21], [7.52, 6.79, 10.11], [0.49, 9.68, 0.48], [7.0, 3.48, 0.87], [9.39, 10.14, 9.18], [5.37, 4.94, 5.95], [0.69, 4.53, 7.35], [5.55, 7.96, 7.45], [1.77, 4.46, 0.75], [8.95, 4.28, 5.89], [2.55, 7.33, 6.54], [6.82, 2.18, 8.67], [3.65, 2.61, 8.34], [10.0, 3.52, 2.42], [6.51, 10.9, 6.46]], "O": [[2.23, 3.22, 6.92], [2.81, 0.77, 7.85], [10.49, 0.42, 10.69], [8.64, 7.45, 2.04], [4.55, 6.98, 5.81], [3.49, 5.35, 10.65], [9.8, 8.59, 7.64], [8.15, 2.62, 10.29], [10.72, 1.62, 2.77], [7.96, 0.37, 8.01], [2.47, 2.6, 10.22], [2.45, 0.97, 4.8], [3.03, 5.5, 2.41], [6.11, 9.61, 2.53], [5.09, 3.7, 1.6], [2.19, 9.39, 6.6], [0.0, 4.26, 5.42], [7.18, 6.98, 8.11], [8.1, 3.18, 7.38], [0.48, 8.09, 1.97], [3.55, 7.84, 1.01], [10.79, 3.04, 8.63], [8.52, 4.79, 1.49], [3.72, 7.86, 8.43], [0.87, 6.2, 10.74], [9.88, 8.49, 10.49], [10.92, 0.11, 7.9], [4.64, 4.53, 7.8], [7.61, 0.67, 4.81], [3.6, 8.9, 3.59], [7.8, 10.57, 10.62], [1.98, 10.58, 1.62], [1.64, 9.04, 9.82], [10.43, 1.7, 5.68], [5.44, 9.95, 8.09], [4.29, 10.74, 10.58], [9.32, 5.84, 10.11], [9.42, 6.91, 4.57], [4.43, 0.85, 2.24], [9.8, 5.77, 7.35], [6.29, 5.35, 10.87], [7.26, 5.66, 5.53], [9.22, 10.22, 2.35], [10.65, 9.93, 4.81], [4.66, 3.46, 4.74], [2.5, 2.86, 2.0], [6.38, 8.28, 10.88], [0.19, 5.28, 2.47], [5.93, 6.54, 3.02], [8.56, 3.86, 3.92], [6.85, 8.72, 5.8], [1.47, 6.36, 8.04], [5.42, 1.75, 7.15], [4.98, 10.92, 4.99], [1.52, 7.09, 4.75], [7.6, 1.71, 1.92], [5.24, 2.7, 9.92], [10.92, 3.41, 0.43]], "Zn": [[3.79, 3.83, 3.13], [3.14, 10.13, 5.05], [0.19, 5.79, 4.37], [5.01, 4.77, 9.59], [0.64, 1.95, 10.2], [0.18, 9.61, 6.62], [8.83, 0.99, 0.61], [9.6, 3.91, 9.99], [4.3, 1.74, 5.48], [6.03, 10.06, 9.97]]}}, "density": {"method": "The volume that VASP's r²SCAN+rVV10 gave after the learned potential's quench.", "known_error": "It was 4% from the measured density (root mean square) in 45 oxide glasses and dense films.", "g_per_cm3": 6.55}, "thermal_conductivity": {"method": "Calculated by the harmonic theory of Allen and Feldman, in r²SCAN+rVV10 without spin, by our plane-wave PAW DFT code. That relaxed the cell's atoms again at its volume, to 0.003 eV/Å, and found its force constants by perturbation theory, at 500 eV and Γ. They were interpolated to 4×4×4 wavevectors, with the long-ranged forces of the Born charges. A mode's diffusivity sums its couplings to the others by the heat flux, and we gave that sum's delta function a Gaussian's standard deviation of 0.97 meV, which is four spacings of the lower half of the modes. The modes have Bose–Einstein statistics, and the structure is frozen at every temperature. Anharmonicity, the long free paths of sound waves, any electrons' heat and a film's interfaces are left out.", "known_error": "It usually reads low, and it failed its check on films. For about 55 bulk oxide glasses at room temperature, it gave a median 0.8 of the measured value, and 0.65 to 1.1 for eight in ten. About a quarter of those were measured as diffusivities, which we multiplied by our own heat capacities. For 19 oxide and nitride films the median was 0.8 too, but that range was 0.5 to 1.6, and it predicted the changes between one laboratory's films no better than assuming none. In–Zn and In–Ga–Zn oxides read 0.45 to 0.75, and no oxide of Hf or Zr could be checked. Other temperatures are nearly unchecked, and the cold values can be much lower still, as Si₃N₄'s was at 100 K.", "cautions": ["Some of these results are doubtful; see the notes after them."], "at_300_k_w_per_m_k": 0.761, "along_x_y_and_z_at_300_k_w_per_m_k": [0.772, 0.767, 0.745], "by_temperature_w_per_m_k": {"100 K": 0.443, "150 K": 0.573, "200 K": 0.661, "250 K": 0.721, "300 K": 0.761, "400 K": 0.809, "500 K": 0.834, "600 K": 0.849}, "notes_on_the_results": {"cautions": ["In this cell, the Bragg reflections are near or over our limit for a glass, so there may be some crystalline order."]}}, "dielectric_response": {"method": "Perturbation theory in r²SCAN+rVV10 by our DFT code, on a shifted 2×2×2 mesh, with the ions' part from the harmonic modes at Γ. One soft mode can dominate that part in a cell.", "known_error": "These weren't themselves checked against measurements. In 356 oxide cells both constants were a median 2% above those of a method in VASP, whose static constant erred by about 25% against measured oxides. That one was 1.6 to 1.8 times too high for five of nine films with much La or Zr, and only 0.4 to 0.6 of the four highest measured constants, those of Nb₂O₅, SrTa₂O₆, LaLuO₃ and a bismuth borate.", "electronic_dielectric_constant": 4.51, "static_dielectric_constant": 14.7, "mean_born_charges_e": {"In": 3.21, "O": -2.14, "Zn": 2.12}}, "run_times": ["r²SCAN+rVV10 relaxation, perturbation theory with a field and Allen–Feldman sums in our DFT code (100 atoms): 714 s on 16 vCPUs (AMD EPYC)."]}